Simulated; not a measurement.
{"formula": "Mn3Co4Sb", "space_group": "I4/mmm", "property": "relaxed structure and formation energy", "method": {"name": "r²SCAN", "program": "dft", "known_error": "On magnetic metals in our tests, it missed measured formation enthalpies by 0.08 eV per atom and volumes by 2% on average. Its competing phases and elements may have used any of our builds. Put on one zero, their energies agreed within 0.13 meV per atom in nine of ten, but about one magnetic run in fifty ended in another state."}, "notes": ["A learned potential took the relaxation's first steps, and DFT finished it. No distortion of lower symmetry was looked for, except any that an order of spins or orbitals brings, so the crystal may be unstable against one.", "The values with spin–orbit coupling rest on a further run, with no atom moved and the spins started along c. All the others leave it out.", "The hull is built from a list of measured and predicted phases of these elements, in the same method. Most of those were relaxed by a learned potential and then loosely by DFT, which in a few left the potential's cell as it was.", "In our tests the cohesive energies of 22 transition metals missed by 0.4 eV per atom on average, and a compound carries its elements' errors in proportion.", "The states at the Fermi level are averaged over about 0.1 eV.", "A label such as Mn1 counts that element's sites, in the structure's order.", "Our list of phases has no other structure of this formula, so none was compared.", "r²SCAN puts the magnetic metals Cr, Fe and Co too low in energy beside many of their compounds, so one that has been made can seem unstable, most of all where that element is among its competing phases. In our tests, the formation energies of CoSb, Co₂P, Zr₂Co, HfCo₂, FeGe, FeSi and Cr₃Si lay about 0.1 to 0.2 eV per atom above measured ones, but those of Pt's alloys with Cr or Fe (CrPt₃, FePt, FePt₃ and Fe₃Pt) lay about as far below.", "r²SCAN can give a metal moments that are too large, or that the real one lacks, and can choose the wrong order.", "r²SCAN's large moments on Mn made several metals' volumes over 5% too large in our tests."], "structure": {"cell": {"a": 4.117, "c": 11.693}, "sites": [["Mn", "2a", 0, 0, 0], ["Mn", "4e", 0, 0, 0.2494], ["Co", "8g", 0, 0.5, 0.1297], ["Sb", "2b", 0, 0, 0.5]], "relaxed_in": "r²SCAN", "before_relaxation": {"source": "a guess, made by putting other elements into another crystal's structure, and relaxing or resizing it with learned potentials", "space_group": "I4/mmm", "cell": {"a": 4.112, "c": 11.695}, "sites": [["Mn", "2a", 0, 0, 0], ["Mn", "4e", 0, 0, 0.2496], ["Co", "8g", 0, 0.5, 0.1302], ["Sb", "2b", 0, 0, 0.5]]}}, "values": {"formation_energy_eV_per_atom": -0.159, "energy_above_hull_meV_per_atom": 18, "cohesive_energy_eV_per_atom": 4.05, "band_gap_eV": 0.0, "states_at_fermi_level_per_eV_per_atom": 0.4, "unenhanced_sommerfeld_coefficient_mJ_per_K2_per_mol_of_atoms": 0.95, "density_g_per_cm3": 8.75, "volume_Å3_per_atom": 12.39, "magnetic_order": "ferromagnetic", "kind_of_order_is_decided_in_this_method": true, "net_moment_μB_per_formula_unit": 14.0, "formation_energy_with_spin_orbit_eV_per_atom": -0.157, "band_gap_with_spin_orbit_eV": 0.0, "states_at_fermi_level_with_spin_orbit_per_eV_per_atom": 0.41, "dimensions_of_bonding": 3, "is_polar": false, "nearest_neighbours_Å": {"Mn–Co": 2.49, "Co–Sb": 2.56}, "neighbours": {"Mn1": "8 Co at 2.56 Å, 4 Sb at 2.91 Å and 2 Mn at 2.92 Å", "Mn2": "8 Co (4 at 2.49 and 4 at 2.50 Å), 5 Mn (4 at 2.91 and 1 at 2.92 Å) and 1 Sb at 2.93 Å", "Co": "6 Mn (2 at 2.49, 2 at 2.50 and 2 at 2.56 Å), 2 Sb at 2.56 Å and 5 Co (1 at 2.81 and 4 at 2.91 Å)", "Sb": "8 Co at 2.56 Å and 6 Mn (4 at 2.91 and 2 at 2.93 Å)"}, "lowest_mixture_of_other_formulas": [{"formula": "Co2MnSb", "space_group": "Fm-3m", "share_of_atoms": 0.5, "formation_energy_eV_per_atom": -0.165, "structure_is_from": "the Materials Project"}, {"formula": "MnCo2", "space_group": "Cmmm", "share_of_atoms": 0.25, "formation_energy_eV_per_atom": -0.151, "structure_is_from": "our own calculations"}, {"formula": "Mn2Co", "space_group": "I4/mmm", "share_of_atoms": 0.25, "formation_energy_eV_per_atom": -0.227, "structure_is_from": "our own calculations"}], "energy_above_that_mixture_meV_per_atom": 18}, "notes_on_the_results": {"notes": ["The formation energy is relative to antiferromagnetic δ-Mn (lower in r²SCAN than its usual form), ferromagnetic fcc Co (lower in r²SCAN than its usual form) and rhombohedral Sb.", "The relaxed crystal is itself among the listed phases, one built by analogy with a form of Mn₃Co₄Ge."]}, "run_times": {"relaxation_and_ground_state": ["The learned potential PET-OMat, first guess at the structure, which DFT may not use (8 atoms): 8 s on 4 vCPUs (AMD EPYC).", "r²SCAN single point, 7 runs (8 atoms, spin-polarised): from 11 s (100 k-points) to 22 s (512 k-points, light settings) on 4 vCPUs (AMD EPYC), summing to 1.8 min.", "r²SCAN single point, 13 runs (16 atoms, spin-polarised): from 8 s (256 k-points, light settings) to 21 s (432 k-points) on 16 vCPUs (AMD EPYC), summing to 3.1 min.", "r²SCAN relaxation, 4 runs (spin-polarised): from 10 s (8 atoms, 400 k-points, 5 steps) to 51 s (16 atoms, 200 k-points, 10 steps) on 16 vCPUs (AMD EPYC), summing to 98 s.", "r²SCAN single point with band energies (8 atoms, 864 k-points, bands at 187 k-points, spin-polarised): 14 s on 16 vCPUs (AMD EPYC).", "r²SCAN single point with band energies (8 atoms, 864 k-points, bands at 7 k-points, spin-polarised): 24 s on 4 vCPUs (AMD EPYC).", "r²SCAN single point with density of states (8 atoms, 243 k-points, 1,944-point k-mesh for the density of states, spin-polarised): 16 s on 16 vCPUs (AMD EPYC).", "r²SCAN+SOC single point with density of states (8 atoms, 243 k-points, 1,944-point k-mesh for the density of states): 23 s on 16 vCPUs (AMD EPYC).", "Together these used 1.7 vCPU-hours."]}}